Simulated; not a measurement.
{"formula": "Na3TlAt4", "space_group": "Cmmm", "property": "band gap", "method": {"name": "HSE06, without phonons or spin–orbit coupling, but for the values that name the coupling", "program": "dft", "known_error": "In our tests on ten halides of Tl or Pb, HSE06 without spin–orbit coupling missed the measured gap by 0.3 eV on average, either way."}, "notes": ["HSE06's band edges were sought on its k-mesh, at points where the ground state's bands lie at or near their edges, and where its own levels pointed to a narrower gap. So a place that symmetry doesn't fix is usually taken from those bands, and is only rough.", "The change that spin–orbit coupling makes to the gap is from HSE06 made self-consistent with it.", "In our tests on five halides of Tl or Pb, HSE06's gap with the coupling was 0.4 to 1.0 eV narrower than the measured one.", "Coordinates of k are in the reciprocal axes of the conventional cell.", "The remaining notes are on the crystal's structure and ground state.", "Nearly all the compounds of At from which the hull is built are copies of like elements' compounds, so a missing competing phase is likelier than usual.", "Spin–orbit coupling, left out unless a result names it, is strong in At. In our r²SCAN tests it raised four astatides' formation energies by 0.2 eV per At atom, lowered KAtF₄'s by as much, and narrowed the astatides' gaps by up to 0.9 eV."], "structure": {"cell": {"a": 9.578, "b": 13.475, "c": 4.729}, "sites": [["Na", "2a", 0, 0, 0], ["Na", "4f", 0.25, 0.25, 0.5], ["Tl", "2b", 0.5, 0, 0], ["At", "4h", 0.2338, 0, 0.5], ["At", "4i", 0, 0.2423, 0]], "relaxed_in": "r²SCAN+rVV10", "starting_structure": "a guess, made by putting other elements into another crystal's structure, with its cell estimated from like compounds, by learned potentials and a fit to DFT's volumes"}, "values": {"band_gap_eV": 3.15, "gap_type": "indirect", "valence_top_at": "near k = (0.6, 0, 0.08)", "conduction_bottom_at": "Γ", "least_direct_gap_eV": 3.32, "least_direct_gap_at": "zone-boundary point k = (0.5, 0.5, 0)", "band_gap_with_spin_orbit_eV": 2.62, "least_direct_gap_with_spin_orbit_eV": 2.66}, "ground_state": {"method": "r²SCAN+rVV10", "program": "dft", "energy_above_hull_meV_per_atom": 16, "band_gap_eV": 2.97, "band_gap_with_spin_orbit_eV": 2.43, "magnetic_order": "none"}, "run_times": {"this_property": ["HSE06 single point with band energies, 2 runs (8 atoms): 13 s (12 k-points, bands at 3 k-points) and 42 s (45 k-points, bands at 6 k-points) on 16 vCPUs (Intel Xeon).", "HSE06+SOC single point with band energies (8 atoms, 12 k-points, bands at 3 k-points): 3.7 min on 16 vCPUs (Intel Xeon).", "Together these used 74 vCPU-minutes."]}}